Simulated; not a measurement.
{"formula": "Cu2MnBr4", "space_group": "I-42m", "property": "magnetic ground state among collinear orders", "method": {"name": "r²SCAN+U+rVV10 (U = 1.7 eV on Mn)", "program": "dft", "known_error": "On oxides and halides with a U in our tests, it told rightly whether a magnet has a net moment or is an antiferromagnet in 158 of 184, missed measured ordered moments by 0.3 μB on average, and gave an order to 10 of 11 that really have none. Its competing phases and elements may have used any of our builds. Put on one zero, their energies agreed within 0.13 meV per atom in nine of ten, but about one magnetic run in fifty ended in another state."}, "notes": ["The moments are spins alone, and a site's is that within a sphere whose radius is about 0.4 of its atom's shortest bond.", "r²SCAN binds monovalent Cu in halides too weakly against divalent Cu and the metal, by 0.3 to 0.5 eV for each Cu atom in our tests against measurement. So it makes the real CuCl, CuBr and CuI unstable, and halides with less Cu too stable.", "In our tests on five chlorides and bromides, the gap in r²SCAN with a U was up to 1.5 eV too narrow."], "caution": "Some of these results are doubtful; see the notes after them.", "structure": {"cell": {"a": 5.631, "c": 11.144}, "sites": [["Cu", "4d", 0, 0.5, 0.25], ["Mn", "2a", 0, 0, 0], ["Br", "8i", 0.2352, 0.2352, 0.3757]], "relaxed_in": "r²SCAN+U+rVV10 (U = 1.7 eV on Mn)", "starting_structure": "a calculated one, made by putting other elements into a structure from the Materials Project or the Crystallography Open Database and relaxing it with the learned potential PET-OMat"}, "values": {"magnetic_order": "ferromagnetic", "kind_of_order_is_decided_in_this_method": false, "net_moment_μB_per_formula_unit": 5.0, "magnetisation_T": 0.33, "site_moments_μB": {"Mn": 4.42}, "list_of_orders": [{"order": "spins opposed in half of the Mn–Mn pairs at 5.63 Å and half at 6.85 Å", "energy_meV_per_magnetic_atom": -0.3}, {"order": "spins opposed in none of the Mn–Mn pairs at 5.63 Å and all at 6.85 Å", "energy_meV_per_magnetic_atom": -0.3}, {"order": "spins opposed in all of the Mn–Mn pairs at 5.63 Å and half at 6.85 Å", "energy_meV_per_magnetic_atom": -0.2}, {"order": "parallel spins", "energy_meV_per_magnetic_atom": 0}]}, "ground_state": {"method": "r²SCAN+U+rVV10", "program": "dft", "energy_above_hull_meV_per_atom": 64}, "notes_on_the_results": {"notes": ["By their coarse meshes of k-points, the list's energies can be several meV off.", "The lowest orders that were compared lie within 1 meV per magnetic atom of each other, so in this method the crystal would order only below about 10 K, if at all, unless other pairs of spins couple more strongly.", "The magnetic order is undecided, since the lowest states are too close to rank with confidence. One of them has opposed spins and no net moment, and the values are for another.", "No state is clearly lower than this one, of those found from four collinear starts. The list's distances and energies, per Mn, are from rougher runs with fewer k-points, on the structure relaxed from parallel spins. With the full k-points, and relaxed only where that promised a gain, the best other state lies 0.3 meV per Mn lower. That is so slight that parallel spins are shown by convention. The gap depends on the order: in r²SCAN+U+rVV10 and on the same k-points, another state, with opposed spins and no net moment, has a gap that is 0.24 eV wider."]}}